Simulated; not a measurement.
{"property": "capture of carriers at a defect's level", "host": "Hf₀.₅Zr₀.₅O₂ in hafnia's polar orthorhombic form, with Hf and Zr in alternate (001) planes", "formula": "HfZrO4", "space_group": "Pc", "defect": "Al on a site of Zr next to Sc on a site of Hf", "symbol": "Al_Zr–Sc_Hf", "level": "(+2/+1)", "method": "Every value is calculated by DFT, and not measured, in our plane-wave PAW DFT code. Each is under its method's name: the screened hybrid HSE06; DD-r²SCAN, which is r²SCAN with a share of 1/ε∞ = 0.205 of unscreened exact exchange; the middle-range hybrid HISS; or plain r²SCAN, whose gap is too narrow. The cell has 144 sites, on r²SCAN's lattice, with one mean-value k-point and smooth cutoffs centred on 510 eV (HSE06 and HISS) and 540 eV (DD-r²SCAN and r²SCAN). Each charge's start came from a search of many sites, shapes and spins in r²SCAN and HSE06, on an earlier build. HSE06 relaxed those starts. To find two states that a downhill path joins, one charge's structure is then given the other charge and relaxed. Each method relaxed both states at those spins, and followed each along the line through the minima, with closed shells kept unpolarised. Lower electronic states were searched for at both minima's structures, and not at the other points. The points take a looser SCF tolerance than the default, which moved a test's energy by under 0.2 meV. Where the carrier leaves its orbital on the defect, the difference of the two curves is extended as a straight line. Levels have Kumagai and Oba's correction (Phys. Rev. B 89, 195205), and count from that method's own band edges. The ions beyond the cell are added, as a second vibration that a point charge displaces, to the relaxation energies, Huang–Rhys factors, light, barriers and cross-sections. Cross-sections follow Alkauskas, Yan and Van de Walle (Phys. Rev. B 90, 075202), on each method's anharmonic curves. All take HSE06's electron–phonon coupling with the bands within 26 meV of the edge, uncorrected for the cell's charge, and a point charge's Sommerfeld factor at HSE06's harmonic mean mass. That analysis is by our own code. There is no spin–orbit coupling, dispersion term, vibrational entropy or narrowing of the gap by vibrations.", "lab_check": {"result": "This kind missed most of the marks that were set before it was compared with measurements. Only its levels passed. The figures are HSE06's, mostly for Si, Ge and GaN, and no gate oxide or silicon nitride was checked.", "levels": "Passed in HSE06 and DD-r²SCAN, and missed in the other two. 55 of 57 were found, and missed by 0.13 eV on average (10% of the gap), and by up to 0.67. DD-r²SCAN's missed by 0.13, HISS's by 0.18 and r²SCAN's by 0.28. Differences within a host missed by 0.14 eV, which is 90% of their mean size, though those over 0.2 eV had the right sign in 93% of pairs. The only three in oxides (Ga₂O₃ and ZnO) were all about 0.4 eV too shallow (34 to 71% of their depth). HSE06's gaps of GaN and AlN are 8% too narrow, and the other hybrids' 5 to 16% too wide. Oxides' gaps may be further off.", "relaxation_energies": "Missed. 20 were too large by 0.17 eV on average (53% of the measured mean), as an offset and not a factor, and the other hybrids' were larger still. In GaN about 0.07 eV of that comes from how the measured ones are defined. Changes within a host were good to 28%, and those over 0.1 eV had the right sign in 96% of pairs. Ten phonon energies were 37% too low, largely as they leave out the ions beyond the cell.", "light": "Missed. All 16 energies were too low, by 0.45 eV on average (17%; DD-r²SCAN's missed by 12% and HISS's by 11%) and by up to 1.3 in ZnO, though changes over 0.2 eV within a host all had the right sign. Ten widths in GaN were within 11% on average, but their order was unreliable.", "cross_sections": "Missed badly. 30 of 44 got a value. The 16 that release under three times their relaxation energy were off by a median factor of 10, and by up to 10⁵. The other 14 were off by a median factor of about 6,000, and by up to 10¹⁰ or more, nearly all too low, as were all 7 at attractive centres.", "barriers": "Missed. The cross-sections' own had a value for only 11, which missed by 0.02 eV on average, or as much as their size. Of the 16 classical barriers on the curves, 8 were under 0.1 eV, and the rest were 0.12 to 2.3 eV. So a high barrier or a small cross-section here doesn't show that the real capture is slow."}, "known_error": "A random sample, of 69 levels of 25 defects, was repeated in HSE06 in a cell about twice as large, at one k-point. In gaps over 2 eV the levels moved by 0.3% of the gap on average, the relaxation energies by 1.5% of their mean and the barriers by 5% of theirs. In narrower gaps those were 1.3%, 7% and 27%, the last mostly in a few cases. Cross-sections typically moved under twofold, but at worst by over 10⁵ (in Ge). By the later, fuller set of those repeats, about one in nine distances between the minima, and one in seven Huang–Rhys factors, moved by 10% or more. Searching 26 crossings in all coordinates changed their barriers by about 20% of their mean, and lowered 5 by over 0.1 eV. In a small cell, VASP's HSE06 repeated 172 sums of the two relaxation energies to 0.3% of their mean in the wider gaps, and to 0.5% in the narrower. In one more it ended in another electronic state, and was 55% higher. A barrier that rests on an extended curve is rough. Searching 61 defects again, with three times the random moves, found a lower state at 7 of their 183 stable charges (4%).", "definitions": "Q is the mass-weighted distance along the straight line from the higher charge's minimum (x = 0) to the lower's (x = 1). A charge's relaxation energy is its energy at the other's structure above its own minimum. Its phonon energy is from the cell's curvature along Q about that minimum, and its Huang–Rhys factor counts the phonons in its relaxation. A barrier on the curves is the least classical energy at which the two states meet, with the carrier at its band's edge. Tunnelling or a crossing off the line can make a real activation energy far lower, and a repulsive centre's field adds to it. Marcus's is (released − λ)²/4λ, for the mean relaxation energy λ, where the two are within twofold. A capture is inverted if it releases more than the final charge's relaxation energy. Light's energies are vertical ones, between the level and that band's edge. They're given where they lie in the gap and both charges keep the carrier on the defect, and don't show that it glows. A width is at half height, for a Gaussian. It takes one vibration along the line for all those in the cell, and so is narrower than they would give wherever soft and stiff ones both take part. A cross-section is for direct capture by many phonons alone, into one final structure, and is the coefficient over √(3kT/m), with the density-of-states mass. It leaves out capture through excited or hydrogen-like states, other vibrations, Auger capture and light, so a real one can be far larger. The carrier is taken to be in its band, though many oxides trap holes by themselves. A host's atom between the sites, with an empty site beside it, has sometimes just swung aside by about 1 Å, with its bonds whole. A small v is a vacancy.", "notes_with_values_in_HSE06_unless_they_name_another_method": ["In this host HSE06 traps a hole with no defect, about 0.35 eV from its band's edge. So a defect binds one only by as much as its level is deeper than that.", "Some of these results are doubtful; see the notes after them."], "band_gap_eV": {"HSE06": 5.62, "DD-r²SCAN": 6.33, "HISS": 6.49, "r²SCAN": 4.47}, "level_above_valence_band_eV": {"HSE06": 0.51, "DD-r²SCAN": 0.91, "HISS": 1.02, "r²SCAN": 0.02}, "distance_between_the_minima_u½Å": {"HSE06": 2.89, "DD-r²SCAN": 3.06, "HISS": 3.19, "r²SCAN": 2.14}, "longest_move_of_an_atom_Å": {"HSE06": 0.15, "DD-r²SCAN": 0.16, "HISS": 0.17, "r²SCAN": 0.12}, "part_of_each_relaxation_energy_from_ions_beyond_the_cell_eV": 0.29, "states": [{"charge": 2, "net_spin_μB": 2, "structure_in_HSE06": "One Sc lies on a 7-fold site of Hf, with 7 O at 2.07 to 2.24 Å. One Al lies 0.32 Å from a 7-fold site of Zr, with 5 O at 1.83 to 1.95 Å. Those two atoms are 3.70 Å apart. Of the host's other atoms, these have drawn together: O–O from 2.73 to 1.45 Å.", "relaxation_is_a_rough_one_from_an_extended_curve_in": "HSE06 and r²SCAN", "relaxation_energy_eV": {"HSE06": 0.98, "DD-r²SCAN": 1.04, "HISS": 1.23, "r²SCAN": 0.72}, "phonon_energy_meV": {"HSE06": 28, "DD-r²SCAN": 29, "HISS": 30, "r²SCAN": 30}, "Huang_Rhys_factor": {"HSE06": 28.0, "DD-r²SCAN": 30.0, "HISS": 35.0, "r²SCAN": 18.0}}, {"charge": 1, "net_spin_μB": 1, "structure_in_HSE06": "One Sc lies on a 7-fold site of Hf, with 7 O at 2.09 to 2.27 Å. One Al lies 0.33 Å from a 7-fold site of Zr, with 5 O at 1.83 to 1.95 Å. Those two atoms are 3.69 Å apart. Of the host's other atoms, these have drawn together: O–O from 2.73 to 1.45 Å.", "relaxation_energy_eV": {"HSE06": 1.24, "DD-r²SCAN": 1.34, "HISS": 1.45, "r²SCAN": 0.89}, "phonon_energy_meV": {"HSE06": 33, "DD-r²SCAN": 33, "HISS": 33, "r²SCAN": 38}, "Huang_Rhys_factor": {"HSE06": 33.0, "DD-r²SCAN": 36.0, "HISS": 39.0, "r²SCAN": 20.0}}], "electron_capture": {"reaction": "Al_Zr–Sc_Hf(+2) + e⁻ → Al_Zr–Sc_Hf(+1)", "centre": "attractive", "energy_released_eV": {"HSE06": 5.11, "DD-r²SCAN": 5.42, "HISS": 5.48, "r²SCAN": 4.44}, "barrier_rests_on_an_extended_curve_in": "HSE06, DD-r²SCAN, HISS and r²SCAN", "barrier_on_the_curves_eV": {"HSE06": "over 2.5", "DD-r²SCAN": "over 2.5", "HISS": "over 2.5", "r²SCAN": "over 2.5"}, "Marcus's_barrier_eV": {"HSE06": "over 2.5", "DD-r²SCAN": "over 2.5", "HISS": "over 2.5", "r²SCAN": "over 2.5"}, "emitted_light_eV": {"HSE06": 3.87, "DD-r²SCAN": 4.08, "HISS": 4.03, "r²SCAN": 3.55}, "its_width_at_0_K_eV": {"HSE06": 0.53, "DD-r²SCAN": 0.55, "HISS": 0.56, "r²SCAN": 0.45}, "doubts_on_the_cross_section": "In HSE06 the capture releases over three times its relaxation energy, where one vibration gives far too little, and other routes usually take over. The coupling along the line is very weak, as it is where symmetry forbids it, so other vibrations, or a band just past the edge, may carry the capture. An attractive centre often captures much faster through its hydrogen-like states.", "direct_multiphonon_cross_section_at_300_K_cm²": {"HSE06": "under 1e-24", "DD-r²SCAN": "under 1e-24", "HISS": "under 1e-24", "r²SCAN": "under 1e-24"}, "in_HSE06": {"coupling_eV_per_u½Å": 0.0013, "coupling_taken_at": "Al_Zr–Sc_Hf(+2)", "Sommerfeld_factor_at_300_K": 18.0}}, "hole_capture": {"reaction": "Al_Zr–Sc_Hf(+1) + h⁺ → Al_Zr–Sc_Hf(+2)", "centre": "repulsive", "energy_released_eV": {"HSE06": 0.51, "DD-r²SCAN": 0.91, "HISS": 1.02, "r²SCAN": 0.02}, "barrier_rests_on_an_extended_curve_in": "HSE06, DD-r²SCAN, HISS and r²SCAN", "barrier_on_the_curves_eV": {"HSE06": 0.07, "DD-r²SCAN": 0.01, "HISS": 0.02}, "Marcus's_barrier_eV": {"HSE06": 0.08, "DD-r²SCAN": 0.02, "HISS": 0.02, "r²SCAN": 0.19}, "absorbed_light_that_frees_the_carrier_eV": {"HSE06": 1.75, "DD-r²SCAN": 2.25, "HISS": 2.47, "r²SCAN": 0.92}, "direct_multiphonon_cross_section_at_300_K_cm²": {"HSE06": 1e-16, "DD-r²SCAN": 8.7e-16, "HISS": 5.7e-16, "r²SCAN": 5.5e-19}, "its_range_among_the_hybrids_in_decades": 0.9, "in_HSE06": {"coupling_eV_per_u½Å": 0.054, "coupling_taken_at": "Al_Zr–Sc_Hf(+2)", "Sommerfeld_factor_at_300_K": 0.016, "coefficient_at_300_K_cm³_per_s": 7.8e-10, "cross_section_cm²": {"150 K": 1.6e-17, "450 K": 2.6e-16}, "its_activation_energy_near_300_K_eV": 0.06}}, "agreement_between_methods": {"the_level_lies": {"in the gap's lower half": "HSE06, DD-r²SCAN, HISS and r²SCAN"}, "the_lower_barrier_on_the_curves_is": {"the hole's": "HSE06, DD-r²SCAN, HISS and r²SCAN"}, "the_electron's_capture_is": {"inverted": "HSE06, DD-r²SCAN, HISS and r²SCAN"}, "the_hole's_capture_is": {"not inverted": "HSE06, DD-r²SCAN, HISS and r²SCAN"}, "range_of_λ_among_the_hybrids_as_percent_of_its_mean": 19}, "atoms_in_HSE06": {"orbital_that_takes_the_carrier": "By Löwdin's projections at x = 0.5 and one k-point, which can make like atoms differ, it has 58% on O11 (mostly p), 13% on O6 (mostly p) and 6% on O14 (mostly p), and 4% on the half of the atoms that is furthest from the defect.", "bonds_and_near_distances_that_change_most_Å_from_+2_to_+1": ["Zr1–O11 2.316 → 2.108", "O11–Hf2 2.130 → 2.005", "Zr1–O16 2.204 → 2.319", "O15–Hf2 2.126 → 2.240", "O7–Sc1 2.101 → 2.175", "O6–Hf1 2.164 → 2.094"], "columns": "atom | place at x = 0, in Å from the defect's middle | move to x = 1, in Å | moments at x = 0 and 1, in μB | Bader charges likewise", "nearest_atoms": ["Sc1 | -1.19 0.04 -1.42 | 0.07 0.07 -0.04 | 0.00 0.00 | 2.19 2.19", "Al1 | 1.19 -0.04 1.42 | 0.00 -0.01 0.01 | 0.01 0.01 | 2.58 2.58", "O1 | 2.55 -0.81 2.36 | 0.00 -0.01 0.01 | 0.00 0.00 | -1.50 -1.50", "O2 | 0.57 1.28 2.61 | 0.01 -0.01 0.02 | 0.06 0.06 | -1.48 -1.48", "O3 | 0.27 -0.91 0.01 | 0.01 -0.01 0.02 | 0.01 0.00 | -1.50 -1.51", "O4 | 0.01 -1.18 2.46 | -0.01 0.00 0.01 | 0.00 0.00 | -1.46 -1.46", "O5 | 1.89 1.50 0.44 | 0.00 -0.02 0.02 | 0.83 0.82 | -0.90 -0.91", "O6 | -1.96 1.78 -2.24 | -0.08 0.02 0.00 | 0.10 0.00 | -1.31 -1.35", "O7 | -2.49 -0.96 -0.10 | 0.02 0.02 -0.01 | 0.00 0.00 | -1.36 -1.37", "O8 | 0.01 -1.23 -2.62 | 0.00 -0.04 0.02 | 0.01 0.00 | -1.39 -1.39", "O9 | -1.50 1.31 0.30 | 0.00 0.02 -0.01 | 0.00 0.00 | -0.69 -0.69", "O10 | -2.69 -0.92 -2.65 | 0.01 0.02 -0.01 | 0.00 0.00 | -1.37 -1.38", "O11 | 0.55 1.24 -2.08 | 0.05 -0.04 -0.07 | 0.75 0.00 | -0.87 -1.36", "O12 | 2.94 -0.95 -0.18 | 0.01 0.00 0.00 | 0.03 0.04 | -1.34 -1.34", "Zr1 | 1.25 0.10 -3.97 | -0.02 0.06 0.10 | 0.00 0.00 | 2.74 2.75", "O13 | -4.56 1.18 -2.09 | -0.04 0.00 -0.01 | 0.01 0.00 | -1.37 -1.37", "Hf1 | -3.65 2.88 -1.45 | -0.01 0.00 -0.01 | 0.00 0.00 | 2.78 2.78", "Hf2 | 1.59 2.96 -1.37 | -0.07 -0.13 -0.05 | 0.01 0.00 | 2.77 2.77", "O14 | 3.20 1.81 -2.04 | 0.07 0.01 -0.02 | 0.06 0.02 | -1.36 -1.38", "O15 | 2.86 4.07 -0.07 | -0.01 -0.03 0.00 | 0.00 0.00 | -1.39 -1.40", "O16 | 2.84 -0.85 -5.17 | 0.02 0.00 0.00 | 0.00 0.00 | -1.38 -1.38"]}, "curves_in_HSE06": {"columns": "x | Q in u½Å | the cell's energy in eV above its own minimum, of Al_Zr–Sc_Hf(+2) | of Al_Zr–Sc_Hf(+1). Brackets mark a point that the curve leaves out, as one charge's electrons are changing their state there or before it, and a dash one that wasn't obtained.", "points": ["-1.77 | -5.12 | 2.603 | –", "-1.30 | -3.76 | 1.401 | –", "-0.85 | -2.47 | 0.602 | –", "-0.42 | -1.22 | 0.146 | (1.615)", "0.00 | 0.00 | 0.000 | 0.958", "0.25 | 0.72 | 0.050 | 0.559", "0.50 | 1.45 | 0.193 | 0.256", "0.75 | 2.17 | 0.403 | 0.066", "1.00 | 2.89 | (0.616) | 0.000", "1.37 | 3.96 | (0.819) | 0.153", "1.72 | 4.98 | – | 0.618", "2.06 | 5.97 | – | 1.421", "2.41 | 6.97 | – | 2.626"]}, "host_crystal": {"primitive_cell_Å": ["0.0000 5.0511 0.0000", "-0.0077 0.0000 5.0781", "5.2654 0.0000 -0.0080"], "supercell_matrix": [[-2, 1, -1], [1, -2, -1], [-1, -2, 1]], "nearest_image_Å": 12.5, "means_over_directions_in_r²SCAN": {"optical_permittivity": 4.88, "static_permittivity": 23.6, "mean_longitudinal_optical_phonon_meV": 83}, "masses_of_one_band_and_valley_in_HSE06": {"electron": {"density_of_states": 1.8, "harmonic_mean": 1.8}, "hole": {"density_of_states": 2.5, "harmonic_mean": 1.7}}}, "notes_on_the_results": {"notes_with_values_in_HSE06_unless_they_name_another_method": ["The search for starts, in HSE06 or r²SCAN, met a state well under its own lowest Al_Zr–Sc_Hf(+2), at this charge or another, in which the host had rearranged further or another defect had formed. That state wasn't taken as a start.", "This Al_Zr–Sc_Hf(+1) lies 0.28 eV above the lowest that was found at that charge, and so is metastable. The level between the two charges' lowest states is at 0.22 eV from the valence band's edge.", "The search for starts, in HSE06 or r²SCAN, met a state well under its own lowest Al_Zr–Sc_Hf(+1), at this charge or another, in which the host had rearranged further or another defect had formed. That state wasn't taken as a start.", "In DD-r²SCAN and HISS the carrier changes its orbital on the defect between the minima. The curves keep to one orbital, so barriers beyond that change are less sure.", "In r²SCAN the carrier moves to other atoms on the way to the conduction band, and the curves follow it. Its first orbital might give a lower barrier.", "With no defect, this host traps two holes in HSE06 as an O–O bond, and this level is little deeper than that, if at all. "]}, "run_times": ["HSE06 relaxation and search for lower electronic states in our DFT code, 3 runs (144 atoms): 32 to 55 s each on one H100.", "HSE06 in our DFT code: both charges' relaxations, the points of both curves, and the searches for lower electronic states (144 atoms): 298 s on one H100.", "HSE06 relaxation of the perfect supercell, and band edges in the primitive cell, in our DFT code (144 atoms): 24 s on one H200.", "HSE06 electron–phonon couplings with the band edges in our DFT code (144 atoms): 206 s on one H100.", "DD-r²SCAN in our DFT code: both charges' relaxations, the points of both curves, and the searches for lower electronic states (144 atoms): 359 s on one H100.", "DD-r²SCAN relaxation of the perfect supercell, and band edges in the primitive cell, in our DFT code (144 atoms): 24 s on one H200.", "HISS in our DFT code: both charges' relaxations, the points of both curves, and the searches for lower electronic states (144 atoms): 399 s on one H100.", "HISS relaxation of the perfect supercell, and band edges in the primitive cell, in our DFT code (144 atoms): 34 s on one H200.", "r²SCAN in our DFT code: both charges' relaxations, the points of both curves, and the searches for lower electronic states (144 atoms): 1,460 s on 32 vCPUs (Intel Xeon 6975P-C).", "r²SCAN relaxation of the perfect supercell, and band edges in the primitive cell, in our DFT code (144 atoms): 17 s on 32 vCPUs (AMD EPYC)."]}